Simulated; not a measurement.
{"formula": "C20H22N4O6S2", "space_group": "P-1", "property": "band gap under pressure", "method": {"name": "r²SCAN+rVV10, from cells of slightly less and more volume with the shape and atoms relaxed, at 0 K", "program": "dft", "known_error": "In our tests of r²SCAN on nine mostly stiff crystals without moments, the gap's dE/d ln V was on average 1.0 eV from the measured one and its dE/dP 7 meV per GPa, though a soft crystal's error per GPa can be many times that."}, "notes": ["Its molecules, chains or layers are only weakly bound to one another, so the modulus, and any slope per GPa, is rough."], "caution": "Some of these results are doubtful; see the notes after them.", "structure": {"cell": {"a": 6.239, "b": 7.94, "c": 11.321, "alpha": 72.42, "beta": 82.5, "gamma": 84.44}, "sites": [["C", "2i", 0.0502, 0.2122, 0.1288], ["C", "2i", 0.057, 0.3167, 0.9045], ["C", "2i", 0.1286, 0.7721, 0.0873], ["C", "2i", 0.1337, 0.8767, 0.8635], ["C", "2i", 0.1469, 0.31, 0.0126], ["C", "2i", 0.1833, 0.2272, 0.4613], ["C", "2i", 0.2227, 0.7633, 0.2036], ["C", "2i", 0.224, 0.8689, 0.9711], ["C", "2i", 0.336, 0.4094, 0.0059], ["C", "2i", 0.3981, 0.6938, 0.6003], ["H", "2i", 0.0474, 0.2001, 0.5339], ["H", "2i", 0.122, 0.207, 0.2119], ["H", "2i", 0.1295, 0.3917, 0.814], ["H", "2i", 0.1432, 0.3435, 0.3849], ["H", "2i", 0.2084, 0.9534, 0.7739], ["H", "2i", 0.2383, 0.1125, 0.4286], ["H", "2i", 0.2512, 0.6635, 0.5705], ["H", "2i", 0.3672, 0.9391, 0.9646], ["H", "2i", 0.3784, 0.8176, 0.6248], ["H", "2i", 0.4493, 0.5842, 0.6778], ["H", "2i", 0.4447, 0.8609, 0.2639], ["O", "2i", 0.1498, 0.676, 0.3074], ["O", "2i", 0.3921, 0.86, 0.1824], ["O", "2i", 0.467, 0.1093, 0.6249], ["N", "2i", 0.4059, 0.41, 0.1134], ["N", "2i", 0.428, 0.4983, 0.893], ["S", "2i", 0.3996, 0.2817, 0.5294]], "relaxed_in": "r²SCAN+rVV10", "starting_structure": "a measured one from the Crystallography Open Database"}, "values": {"gap_slope_with_pressure_meV_per_GPa": -33.0, "gap_slope_with_log_volume_eV": 0.42, "least_direct_gap_slope_with_log_volume_eV": 0.38, "hydrostatic_bulk_modulus_GPa": 12.6}, "ground_state": {"method": "r²SCAN+rVV10", "program": "dft", "energy_above_hull_meV_per_atom": 259, "band_gap_eV": 1.77, "magnetic_order": "none"}, "notes_on_the_results": {"notes": ["With 2% less and more volume (steps of 0.02 in ln V), and the shape and atoms relaxed, the pressure changes by +0.28 and −0.23 GPa, which is a bulk modulus of 12.6 GPa. Each 1% of volume changes a by 0.30%, b by 0.35% and c by 0.22%, and the angles too.", "The r²SCAN+rVV10 gap changes by −9 meV when squeezed and by +8 meV when stretched, so dE/d ln V is 0.42 eV and dE/dP is −33.0 meV per GPa.", "The least direct gap changes by −8 meV when squeezed and by +7 meV when stretched, so its dE/d ln V is 0.38 eV and its dE/dP is −29.7 meV per GPa.", "A slope of under 1 eV in the volume is within the method's error, so even its sign is unsure.", "The remaining notes are on the crystal's structure and ground state.", "In our tests on crystals of molecules, so narrow a gap in r²SCAN+rVV10 was typically 25 to 40% narrower than HSE06's, which may itself be too narrow."]}, "run_times": {"this_property": ["r²SCAN+rVV10 relaxation in a fixed cell, 11 runs (54 atoms, 84 k-points): from 24 s (2 steps) to 2.4 min (9 steps) on 16 vCPUs, summing to 12 min.", "r²SCAN+rVV10 single point with band energies, 3 runs (54 atoms, 24 k-points): from 14 s (bands at 41 k-points) to 26 s (bands at 80 k-points) on 16 vCPUs (Intel Xeon), summing to 58 s.", "Together these used 3.6 vCPU-hours."]}}